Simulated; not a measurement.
{"material": "amorphous SiO₂/largely crystalline HfO₂ with an oxide layer of 50% Al and 50% Y", "family": "dipole layers between amorphous silica and largely crystalline hafnia", "design": {"dopant": "Y", "codopant": "Al", "share": 50}, "added_cations_1e14_per_cm2": {"Al": 3.63, "Y": 3.63}, "method": "Learned potentials made this structure. NEP89 quenched the two films, and PET-MAD relaxed them, and then, with every mass set to 25 u, melted the middle of the stack at 5000 K, held it at 3200 K for 4.5 ps, cooled it to 1400 K in 9 ps and then to 100 K, and relaxed it. r²SCAN at 500 eV (PAW, Γ point, dipole correction) then relaxed it for up to 12 steps, towards 0.12 eV/Å. Atoms tagged 0 stayed where the potentials put them, and those tagged 2 moved as one body. The undoped stacks' and crystalline oxides' values were calculated beforehand in the DFT code, with the same PAW files. A threshold shift is the vacuum step of a blank, which is the same stack with a layer of HfO₂, less this stack's.", "check_against_measurements": "This method missed its check: for six elements, differences between mean shifts were 0.32 V off, where 0.25 was allowed and predicting no change gives 0.44. That supports a large change's direction, and not its size. The other quantities are unchecked. Measured with Al alone, in other stacks: +40 mV for each 10¹⁴/cm² (Suarez-Segovia et al., IEEE Electron Device Letters), and +0.12 V for 0.56 nm of its oxide (Zheng et al., IEEE Transactions on Electron Devices, 2022). Measured with Y alone, in other stacks: −0.14 V for 0.1 nm of its oxide, and −0.22 V for 0.7 nm (Zheng et al., IEEE Transactions on Electron Devices, 2022).", "limits": "There is no silicon channel, gate metal or fixed charge, and the layer was put at the interface by hand. The potentials have no explicit long-range electrostatics. PET-MAD's energies favour large dipoles more than r²SCAN's do, so it probably exaggerates differences between layers. The slab's free faces can set its gap. The melt's height is fixed by an assumed volume for each oxide, which the added thickness mostly repeats.", "note": "This is one small glass. Its step scatters from glass to glass by 0.6 to 1.2 V, depending on the layer, so only the mean of many is a prediction. A state's shares are as the DFT code divides it among the atoms, and another division would give other shares.", "zero_of_the_shifts": "The blank only adds HfO₂ to HfO₂, which should shift nothing, yet its vacuum step lies 0.26 ± 0.05 V from that of the stack with no layer, for an unknown cause. So the zero of these shifts is unsure by about that much, and those from the blank were mostly more negative than the measured ones. This layer's mean shift is negative from the blank and positive from the stack with no layer, so the calculation doesn't show which way it moves a threshold.", "threshold_shift_of_all_cells_V": {"mean": -0.181, "standard_error": 0.07, "cells": 128, "mean_from_the_stack_with_no_layer": 0.084}, "r2SCAN": {"vacuum_step_hafnia_less_silica_eV": -1.906, "slab_gap_eV": 4.293, "highest_filled_state_shares": {"O": 0.96, "Si": 0.01, "Hf": 0.02, "Y": 0.01, "Al": 0.01}, "lowest_empty_state_shares": {"O": 0.4, "Si": 0.0, "Hf": 0.6, "Y": 0.0, "Al": 0.0}, "threshold_shift_V": 0.204, "largest_force_left_eV_per_angstrom": 0.073, "dopants": {"Al": {"effective_coordination_number": 3.89, "oxygen_bond_angstrom": 1.771, "share_of_its_oxygens_on_Si": 0.36, "share_of_its_oxygens_on_Hf": 0.71}, "Y": {"effective_coordination_number": 5.08, "oxygen_bond_angstrom": 2.247, "share_of_its_oxygens_on_Si": 0.37, "share_of_its_oxygens_on_Hf": 0.68}}, "Si_O_Si_bridges": 43, "oxygens_on_one_Si": 10, "O_O_bonds": 0}, "structure_from_the_learned_potentials": {"cell_angstrom": [10.5, 10.5, 29.0], "elements": "O O O O O Si Si Si Si O Si Si O O O O O O O O Si Si O O Si Si O O O O Si O O Si Si O O Si O O Si Si Si Si O Si O O O O O O Si Si O O O Si O O O O O Si O O O O O Si O O Hf O Hf Hf Hf Hf O O O O O O O O O O O Hf O O O O O O O O O O O O O O Hf Hf Hf O O O O O Hf Hf Hf O O O O O Hf Hf Hf Hf Hf Hf O Hf O Hf Hf O O O O O Hf Hf O O Hf O O O O Y O O Al O Y O O Y Al O O Al O O Al Y O O", "tags": "01101001111001001110010101100011110000111111101110000111000000000011100122111121112121122122212112121221121221212121121212212222112211112122211211111111111111111111", "positions_angstrom": [[1.5, 6.109, 8.802], [10.135, 9.686, 12.016], [2.03, 10.042, 11.427], [9.453, 1.032, 5.475], [7.665, 9.295, 12.101], [4.208, 8.184, 6.48], [9.647, 2.476, 6.27], [6.286, 4.969, 14.811], [0.889, 8.95, 11.296], [4.275, 9.388, 10.952], [7.513, 4.196, 9.816], [3.072, 6.487, 8.668], [7.533, 4.379, 8.171], [9.362, 5.878, 12.776], [8.498, 3.562, 5.856], [2.8, 2.696, 7.794], [2.01, 1.645, 9.945], [1.011, 4.787, 11.784], [5.625, 7.192, 11.611], [9.347, 2.106, 7.833], [7.524, 4.675, 6.585], [9.987, 5.364, 11.407], [7.769, 8.031, 7.914], [2.57, 3.54, 13.761], [6.704, 9.218, 7.943], [0.307, 7.162, 9.114], [6.039, 5.326, 13.261], [3.265, 4.152, 5.71], [8.193, 6.123, 6.2], [9.105, 8.671, 5.674], [2.103, 1.128, 11.485], [3.791, 1.326, 11.657], [9.046, 0.217, 9.952], [7.038, 1.911, 11.479], [9.963, 10.041, 5.986], [0.976, 9.902, 5.467], [5.645, 8.907, 6.758], [2.952, 1.328, 8.659], [6.212, 0.612, 10.953], [1.181, 1.684, 12.632], [5.37, 5.592, 11.814], [4.952, 8.045, 10.409], [8.752, 10.324, 11.521], [2.307, 4.842, 12.827], [9.939, 6.551, 10.303], [2.338, 2.895, 6.237], [8.403, 1.304, 12.148], [3.809, 6.927, 10.033], [6.241, 4.946, 10.571], [3.351, 7.867, 7.833], [0.69, 3.065, 6.105], [9.98, 10.101, 7.608], [4.397, 5.188, 6.348], [4.702, 0.38, 10.567], [5.918, 8.707, 9.293], [3.791, 5.068, 12.039], [5.934, 4.643, 6.145], [2.359, 10.478, 6.082], [3.961, 5.355, 7.916], [3.424, 9.337, 5.66], [2.252, 0.192, 7.714], [2.692, 1.472, 5.487], [4.458, 0.77, 8.922], [8.807, 7.499, 6.807], [10.143, 7.243, 7.67], [4.354, 6.725, 5.733], [0.785, 8.587, 9.712], [8.923, 4.373, 10.64], [7.248, 2.628, 10.046], [9.003, 0.622, 8.39], [7.481, 0.161, 7.96], [1.998, 5.961, 14.007], [4.123, 4.98, 23.104], [5.273, 3.23, 23.529], [8.297, 8.394, 19.327], [7.023, 1.634, 15.527], [0.488, 6.92, 18.157], [8.9, 8.976, 16.009], [0.023, 3.239, 23.533], [7.371, 5.143, 17.565], [2.117, 5.541, 17.624], [2.425, 8.322, 14.847], [2.831, 3.237, 23.48], [9.341, 3.768, 18.523], [5.593, 4.981, 21.715], [0.383, 3.116, 16.51], [8.762, 2.628, 15.206], [5.592, 8.482, 21.713], [0.019, 10.238, 23.528], [4.021, 9.636, 15.173], [8.078, 10.237, 23.478], [8.12, 8.486, 21.521], [5.594, 1.484, 21.71], [7.721, 10.301, 14.915], [2.828, 10.234, 23.476], [7.904, 5.274, 15.018], [1.518, 3.293, 19.828], [2.872, 1.489, 21.521], [1.901, 8.596, 17.668], [2.87, 8.488, 21.516], [9.633, 1.077, 18.938], [5.27, 10.233, 23.526], [5.268, 6.731, 23.528], [3.959, 3.226, 19.098], [3.236, 1.328, 19.448], [1.458, 10.239, 22.003], [0.418, 2.445, 18.391], [8.121, 4.985, 21.523], [0.019, 6.735, 23.529], [7.438, 8.49, 17.471], [8.076, 6.739, 23.479], [2.345, 0.411, 15.42], [6.712, 3.233, 22.003], [7.773, 1.465, 19.294], [1.462, 3.239, 22.005], [4.191, 6.703, 19.001], [6.94, 6.845, 19.745], [8.123, 1.488, 21.522], [7.218, 10.13, 19.85], [8.08, 3.236, 23.48], [3.056, 5.002, 19.339], [4.121, 8.482, 23.101], [9.371, 8.486, 23.107], [8.041, 5.02, 19.426], [6.708, 6.733, 22.004], [9.374, 4.985, 23.107], [2.827, 6.738, 23.472], [4.126, 1.483, 23.104], [1.696, 6.796, 19.867], [9.06, 4.26, 16.503], [6.709, 10.234, 22.003], [0.342, 8.488, 21.716], [7.02, 3.274, 19.919], [9.461, 6.574, 19.448], [1.866, 10.182, 19.994], [10.358, 10.423, 16.031], [9.375, 1.488, 23.108], [3.084, 8.621, 19.397], [0.344, 1.492, 21.717], [2.872, 4.983, 21.519], [1.456, 6.737, 22.0], [5.965, 3.417, 15.125], [7.12, 1.554, 17.438], [0.342, 4.987, 21.715], [10.094, 5.923, 16.667], [4.416, 2.422, 13.682], [5.234, 5.813, 15.729], [4.293, 10.195, 19.135], [1.186, 7.557, 13.885], [7.624, 7.838, 14.629], [5.936, 6.939, 17.573], [4.468, 8.306, 16.572], [5.193, 9.132, 13.742], [3.15, 6.54, 15.92], [8.775, 6.618, 14.174], [1.904, 1.107, 17.907], [5.095, 0.94, 15.126], [6.912, 9.133, 13.656], [6.202, 2.666, 12.581], [9.829, 8.613, 17.934], [1.453, 10.196, 16.82], [0.524, 1.752, 14.712], [10.112, 7.737, 14.735], [1.228, 7.684, 12.185]]}, "structure_after_r2SCAN": {"cell_angstrom": [10.5, 10.5, 29.0], "elements": "O O O O O Si Si Si Si O Si Si O O O O O O O O Si Si O O Si Si O O O O Si O O Si Si O O Si O O Si Si Si Si O Si O O O O O O Si Si O O O Si O O O O O Si O O O O O Si O O Hf O Hf Hf Hf Hf O O O O O O O O O O O Hf O O O O O O O O O O O O O O Hf Hf Hf O O O O O Hf Hf Hf O O O O O Hf Hf Hf Hf Hf Hf O Hf O Hf Hf O O O O O Hf Hf O O Hf O O O O Y O O Al O Y O O Y Al O O Al O O Al Y O O", "tags": "01101001111001001110010101100011110000111111101110000111000000000011100122111121112121122122212112121221121221212121121212212222112211112122211211111111111111111111", "positions_angstrom": [[1.5, 6.109, 8.802], [10.291, 9.672, 11.982], [2.116, 10.142, 11.221], [9.453, 1.032, 5.475], [7.833, 9.216, 11.986], [4.208, 8.184, 6.48], [9.647, 2.476, 6.27], [6.615, 5.006, 14.709], [1.03, 8.994, 11.186], [4.356, 9.388, 11.022], [7.657, 4.169, 9.794], [3.072, 6.487, 8.668], [7.533, 4.379, 8.171], [9.654, 5.834, 12.769], [8.498, 3.562, 5.856], [2.8, 2.696, 7.794], [2.057, 1.789, 9.918], [1.22, 4.797, 11.665], [5.697, 7.163, 11.555], [9.347, 2.106, 7.833], [7.524, 4.675, 6.585], [10.168, 5.355, 11.344], [7.769, 8.031, 7.914], [2.664, 3.512, 13.69], [6.704, 9.218, 7.943], [0.334, 7.19, 9.094], [6.28, 5.337, 13.18], [3.265, 4.152, 5.71], [8.193, 6.123, 6.2], [9.105, 8.671, 5.674], [2.178, 1.213, 11.414], [3.862, 1.357, 11.654], [9.136, 0.227, 9.936], [7.137, 1.864, 11.446], [9.963, 10.041, 5.986], [0.976, 9.902, 5.467], [5.645, 8.907, 6.758], [2.952, 1.328, 8.659], [6.271, 0.606, 10.903], [1.184, 1.75, 12.487], [5.544, 5.561, 11.764], [4.967, 8.04, 10.412], [8.9, 10.296, 11.484], [2.487, 4.825, 12.734], [10.013, 6.615, 10.336], [2.338, 2.895, 6.237], [8.477, 1.24, 12.147], [3.804, 6.94, 10.037], [6.398, 4.916, 10.537], [3.351, 7.867, 7.833], [0.69, 3.065, 6.105], [9.98, 10.101, 7.608], [4.397, 5.188, 6.348], [4.748, 0.376, 10.561], [5.904, 8.717, 9.282], [3.999, 4.973, 12.009], [5.934, 4.643, 6.145], [2.359, 10.478, 6.082], [3.961, 5.355, 7.916], [3.424, 9.337, 5.66], [2.252, 0.192, 7.714], [2.692, 1.472, 5.487], [4.458, 0.77, 8.922], [8.807, 7.499, 6.807], [10.143, 7.243, 7.67], [4.354, 6.725, 5.733], [0.836, 8.625, 9.62], [9.095, 4.372, 10.575], [7.42, 2.599, 10.039], [9.003, 0.622, 8.39], [7.481, 0.161, 7.96], [2.275, 6.0, 13.872], [4.702, 5.18, 22.888], [5.852, 3.428, 23.312], [8.788, 8.58, 19.123], [7.409, 1.731, 15.338], [0.954, 7.089, 17.947], [9.322, 9.129, 15.838], [0.602, 3.438, 23.316], [7.808, 5.292, 17.4], [2.564, 5.697, 17.438], [2.798, 8.383, 14.676], [3.41, 3.436, 23.263], [9.809, 3.927, 18.348], [6.173, 5.18, 21.498], [0.801, 3.326, 16.32], [9.139, 2.763, 15.027], [6.172, 8.681, 21.496], [0.599, 10.437, 23.311], [4.371, 9.709, 15.086], [8.657, 10.436, 23.262], [8.699, 8.685, 21.304], [6.173, 1.683, 21.493], [8.089, 10.383, 14.736], [3.407, 10.433, 23.259], [8.216, 5.336, 14.89], [2.044, 3.507, 19.624], [3.451, 1.688, 21.304], [2.328, 8.821, 17.47], [3.45, 8.687, 21.299], [10.194, 1.27, 18.721], [5.849, 10.432, 23.309], [5.847, 6.93, 23.311], [4.469, 3.408, 18.85], [3.743, 1.5, 19.202], [2.038, 10.438, 21.786], [0.933, 2.675, 18.188], [8.7, 5.184, 21.307], [0.598, 6.934, 23.312], [7.881, 8.676, 17.305], [8.655, 6.938, 23.262], [2.747, 0.553, 15.195], [7.291, 3.432, 21.786], [8.336, 1.666, 19.082], [2.041, 3.438, 21.788], [4.698, 6.853, 18.846], [7.451, 7.034, 19.557], [8.702, 1.687, 21.305], [7.768, 10.339, 19.642], [8.659, 3.436, 23.263], [3.567, 5.167, 19.136], [4.7, 8.681, 22.885], [9.95, 8.685, 22.89], [8.525, 5.206, 19.229], [7.287, 6.932, 21.787], [9.953, 5.184, 22.891], [3.406, 6.937, 23.255], [4.705, 1.682, 22.887], [2.197, 7.014, 19.643], [9.467, 4.397, 16.332], [7.288, 10.433, 21.786], [0.922, 8.687, 21.5], [7.54, 3.454, 19.718], [9.962, 6.743, 19.235], [2.41, 10.379, 19.769], [10.752, 10.595, 15.858], [9.954, 1.687, 22.891], [3.59, 8.791, 19.129], [0.923, 1.691, 21.5], [3.451, 5.182, 21.302], [2.036, 6.936, 21.783], [6.271, 3.469, 15.059], [7.644, 1.696, 17.241], [0.921, 5.186, 21.498], [10.485, 6.081, 16.464], [4.582, 2.426, 13.72], [5.614, 5.888, 15.642], [4.791, 10.382, 18.846], [1.537, 7.632, 13.734], [7.962, 7.898, 14.593], [6.4, 7.098, 17.385], [4.822, 8.382, 16.488], [5.514, 9.146, 13.68], [3.562, 6.601, 15.703], [9.124, 6.702, 14.111], [2.391, 1.32, 17.671], [5.485, 0.973, 15.065], [7.222, 9.157, 13.599], [6.321, 2.64, 12.551], [10.292, 8.782, 17.733], [1.849, 10.403, 16.637], [0.811, 1.947, 14.558], [10.465, 7.872, 14.559], [1.514, 7.751, 12.041]]}, "run_times": ["melt and quench of 2 cells with the learned potential PET-MAD, 64 runs (164 atoms): 1,967 to 5,320 s each on 4 vCPUs (AMD EPYC, Intel Xeon).", "r²SCAN relaxation, 128 runs (164 atoms): 101 to 835 s each on 16 vCPUs (AMD EPYC, Intel Xeon).", "HSE06 single point, 4 runs (164 atoms): 487 to 615 s each on 16 vCPUs (AMD EPYC)."]}